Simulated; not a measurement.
{"material": "anatase TiO₂ with 1 Sc for Ti and 1 V for Ti in 8 formula units, in the lowest arrangement found, stress-free", "wanted": "its permittivity, soft modes and gap, as a capacitor's dielectric", "series": ["anatase TiO₂ with 1 M for Ti and 1 V for Ti in 8 formula units, in the lowest arrangement found, stress-free: M changes", "anatase TiO₂ with 1 Sc for Ti in 8 formula units, made neutral, in the lowest arrangement found, stress-free: what makes it neutral changes", "anatase TiO₂ with 1 Sc for Ti and 1 M for Ti in 8 formula units, in the lowest arrangement found, stress-free: M changes", "anatase TiO₂ with n times 1 Sc for Ti and 1 V for Ti, in the lowest arrangement found, stress-free: the share changes"], "method": "Plane-wave PAW DFT in VASP 6.6.1 (a patched build, r10), at 0 K and without spin, in a neutral periodic cell, Ti₆ScVO₁₆. It has a cutoff of 600 eV, mostly the GW potentials, a correction for Pulay stress, and 8 k-points, moved a quarter of a step off Γ. The learned potential PET-MAD relaxed all 3 distinct arrangements of the added and missing atoms. It then searched for distortions from 40 shaken starts, and PBEsol relaxed its lowest 3 minima and went on from the lowest. As the cell repeats, its added Sc and V atoms form endless sheets of sites under 4 Å apart. Each functional relaxed the atoms and the lattice itself, and went on downhill wherever a vibration at Γ was unstable, alone or with a strain, whose stiffness was taken from the learned potential. So only distortions with this cell's period were tried. Force constants are by central differences: along all 69 directions in PBEsol, and along the soft and polar ones (16 in r²SCAN+rVV10 and 16 in the LDA) in the others, with PBEsol's between the rest. Optical permittivities and Born charges are by perturbation theory, which VASP doesn't have for meta-GGAs. So each permittivity that is labelled r²SCAN+rVV10 has that functional's structure and forces, but PBEsol's optical part and Born charges on that structure. For fields of 1 MV/cm, the atoms are relaxed at fixed strain under the field's forces on their zero-field Born charges, with the symmetry that the field leaves. Gaps are on a finer mesh through Γ. A hybrid's is for the r²SCAN+rVV10 structure, as PBEsol's gap there plus the hybrid's change from it on a coarse mesh. The dielectric-dependent hybrid is PBE0 with its share of exact exchange set to 1 over PBEsol's mean optical permittivity there.", "definitions": "Permittivities are relative and at fixed strain, for one domain with classical ions at 0 K, and have no part from moving walls, hopping defects or carriers. a, b and c are the conventional axes of the ideal anatase structure, as this cell deforms them. Where it shears them, values along a, b and c are along the three perpendicular directions that lie nearest to them. A mean is a third of the trace. A numerical range is for every force constant being 0.1 eV/Å² stiffer or softer, and a permittivity is given as over a value where a direction that carries a dipole is too flat to resolve. The permittivity between two fields is the change in electric displacement over the change in field, each applied to the relaxed cell. An axis's soft mode is the lowest transverse vibration that gives at least a tenth of the ions' permittivity along it, or else the one that gives most. Where several give about a tenth, a slight change in the forces can change which that is. A negative frequency is an imaginary one. A polar distortion is one that allows a polarisation which the ions on their ideal sites wouldn't, and may be only a dopant's off-centring. Shifts are from the nearest ideal sites, less the anions' mean shift. Their polarisation has no part from the electrons, and includes that of the atoms that move around a dopant or vacancy, which isn't ferroelectricity. Space groups hold within 0.012 Å, and coordinations are Hoppe's effective ones. A cell's framework is the bonds of the cations on Ti's sites, up to 1.3 times each one's mean length. The cell counts as its phase while it keeps most of the ideal framework's bonds, gains few others, and keeps roughly its shape, so it may be tilted, distorted, or rebuilt around a dopant.", "known_errors": ["Against measurements, where the first method is judged by marks that were set beforehand. In these checks alone, a cell with any polar distortion counts as having a 1/ε of 0, since none of the measured crystals is ferroelectric.", "1/ε of rutile, anatase, SnO₂ and GeO₂ at room temperature, in r²SCAN+rVV10, PBEsol and the LDA: 7 values are off by a mean 27%, 31% and 21%, or with signs −23%, −31% and −19% (mark 20%). That misses.", "1/ε of rutile, titanates and BaZrO₃ under 50 K, in r²SCAN+rVV10, PBEsol and the LDA: 6 values are off by a mean 32%, 49% and 31%, or with signs −27%, −49% and −2.7% (mark 20%). That misses.", "1/ε between undoped oxides or their axes, in r²SCAN+rVV10, PBEsol and the LDA: 20 changes are off by 23%, 24% and 26% of their mean size (mark 50%); the sign is right in 20, 20 and 20 of 20 (mark 80%). That passes. Scored again afterwards, with each polar cell's own permittivity: 20 changes are off by 24%, 26% and 26% of their mean size; the sign is right in 20, 19 and 20 of 20.", "1/ε with doping or alloying, in rutile, perovskites and MgO, where Al in rutile has only a sign, in r²SCAN+rVV10, PBEsol and the LDA: 7 changes are off by 132%, 122% and 136% of their mean size (mark 50%); the sign is right in 8, 5 and 7 of 10 (mark 80%). That misses. Scored again afterwards, with each polar cell's own permittivity: 7 changes are off by 62%, 72% and 63% of their mean size; the sign is right in 8, 6 and 7 of 10.", "SrTiO₃'s permittivity between ±1 MV/cm at room temperature, from a fit that is probably extrapolated, and which of two directions in rutile a field lowers more, in r²SCAN+rVV10, PBEsol and the LDA: 1 value is off by 39%, 54% and 17%, or with signs 39%, 54% and 17% (mark 30%); the sign is right in 1, 1 and 1 of 1 (mark 100%). That misses.", "Undoped oxides' soft modes at room temperature, in r²SCAN+rVV10, PBEsol and the LDA: 11 values are off by a mean 17%, 27% and 15%, or with signs −14%, −27% and −9% (mark 15%). That misses.", "Undoped oxides' lattice constants at room temperature, in r²SCAN+rVV10, PBEsol and the LDA: 12 values are off by a mean 0.2%, 0.3% and 1.2%, or with signs −0.2%, −0.3% and −1.2% (mark 0.5%). That passes.", "Undoped oxides' optical permittivity, which for the first method is PBEsol's on its structure, in r²SCAN+rVV10, PBEsol and the LDA: 7 values are off by a mean 15%, 16% and 15%, or with signs 15%, 16% and 15% (mark 10%). That misses.", "Undoped oxides' gaps, mostly optical ones, in HSE06, the dielectric-dependent hybrid, r²SCAN+rVV10, PBEsol and the LDA: 18 values are off by a mean 8%, 6%, 29%, 42% and 40%, or with signs −2.6%, 3.0%, −29%, −42% and −40% (mark 10%); 11 changes are off by 38%, 20%, 38%, 48% and 43% of their mean size (mark 50%); the sign is right in 10, 11, 10, 9 and 10 of 11 (mark 80%). That passes.", "A ferroelectric cell's permittivity is that of one frozen domain. So a dopant or strain that makes it more polar can lower it here, and yet raise it at room temperature, by bringing the Curie point nearer. No such permittivity has a check against measurements.", "A finer k-mesh moved a soft mode's force constant by up to 0.1 eV/Å² in rutile, anatase and SrTiO₃, which is about 3% of a permittivity of 100, and 30% of one of 1,000. Equivalent axes can differ by as much. Four cases were repeated whole on finer meshes, which moved their gaps by under 1%.", "In the first 63 repeats in Quantum ESPRESSO, with other potentials, PBEsol's 1/ε differed by a median 3%. Soft crystals differed more: KTaO₃'s permittivity was about 330 here and 2,500 there, and BaO's 109 and 75.", "A doped cell is one arrangement, and not an average over them. So the arrangement, and the cell's shape, can decide the sign of a change, and of a trend with the share.", "The learned potential slightly favours polar forms. Of the first 135 cells that were searched again from another seed, two ended lower, by 1 and 4 meV per formula unit. "], "static_permittivity_along_a_b_c": {"r²SCAN+rVV10": [58.1, 58.1, 31.0], "PBEsol": [62.2, 62.2, 32.7], "LDA": [51.0, 51.0, 29.8]}, "mean_static_permittivity": {"r²SCAN+rVV10": 49.1, "PBEsol": 52.3, "LDA": 43.9}, "optical_permittivity_along_a_b_c": {"PBEsol on the r²SCAN+rVV10 structure": [6.9, 6.9, 6.43], "PBEsol": [6.88, 6.88, 6.42], "LDA": [6.93, 6.93, 6.43]}, "along b (the most polarisable axis in PBEsol)": {"static_permittivity's_numerical_range": {"r²SCAN+rVV10": [57.2, 59.1], "PBEsol": [61.1, 63.3], "LDA": [50.3, 51.7]}, "permittivity_between_fields_of_±1_MV_per_cm": {"r²SCAN+rVV10": 57.8, "PBEsol": 61.2, "LDA": 50.7}, "polarisation_gained_in_each_field_uC_per_cm2": {"r²SCAN+rVV10": [5.03, 5.03], "PBEsol": [5.33, 5.33], "LDA": [4.4, 4.4]}, "energy_stored_in_each_field_J_per_cm3": {"r²SCAN+rVV10": [2.5, 2.5], "PBEsol": [2.64, 2.64], "LDA": [2.19, 2.19]}}, "soft_mode_along_a_b_c_per_cm": {"r²SCAN+rVV10": [192, 192, 304], "PBEsol": [185, 185, 294], "LDA": [194, 194, 312]}, "its_share_of_the_ions'_permittivity": {"r²SCAN+rVV10": [0.13, 0.13, 0.58], "PBEsol": [0.15, 0.15, 0.62], "LDA": [0.13, 0.13, 0.58]}, "the_cell's_lowest_and_highest_optical_vibration_per_cm": {"PBEsol": [67, 810]}, "gap_eV": {"r²SCAN+rVV10": 2.16, "PBEsol": 1.87, "LDA": 1.85, "HSE06": 3.28, "dielectric-dependent hybrid": 3.12}, "dielectric-dependent_hybrid's_share_of_exact_exchange": 0.148, "space_group": {"r²SCAN+rVV10": "P-42m", "PBEsol": "P-42m", "LDA": "P-42m"}, "a_b_c_A": {"r²SCAN+rVV10": [3.771, 3.771, 9.653], "PBEsol": [3.765, 3.765, 9.686], "LDA": [3.738, 3.738, 9.592]}, "angles_deg": {"r²SCAN+rVV10": [90.0, 90.0, 90.0], "PBEsol": [90.0, 90.0, 90.0], "LDA": [90.0, 90.0, 90.0]}, "volume_per_formula_unit_A3": {"r²SCAN+rVV10": 34.32, "PBEsol": 34.33, "LDA": 33.5}, "mean_polar_shift_of_Ti_along_a_b_c_A": {"r²SCAN+rVV10": [0.0, 0.0, 0.0], "PBEsol": [0.0, 0.0, 0.0], "LDA": [0.0, 0.0, 0.0]}, "what_explains_them_in_r²SCAN+rVV10": {"by_element": {"Ti": {"mean_bond_A": 1.946, "shortest_bond_A": 1.915, "coordination": 6.0, "largest_shift_A": 0.03, "mean_PBEsol_born_charge_along_a_b_c_e": [6.62, 6.62, 5.81]}, "Sc": {"mean_bond_A": 2.063, "shortest_bond_A": 2.057, "coordination": 6.0, "largest_shift_A": 0.0, "mean_PBEsol_born_charge_along_a_b_c_e": [5.17, 5.17, 4.17]}, "V": {"mean_bond_A": 1.856, "shortest_bond_A": 1.82, "coordination": 5.6, "largest_shift_A": 0.0, "mean_PBEsol_born_charge_along_a_b_c_e": [6.59, 6.59, 6.17]}, "O": {"largest_shift_A": 0.13, "mean_PBEsol_born_charge_along_a_b_c_e": [-3.22, -3.22, -2.83]}}, "framework's_bonds": {"ideal": 48, "lost": 0, "new": 0}, "valence_edge": {"over_the_mean_potential_at_the_oxygen_cores_eV": 122.36, "elements'_shares": {"O": 0.97}}, "conduction_edge": {"over_the_mean_potential_at_the_oxygen_cores_eV": 124.52, "elements'_shares": {"V": 0.74, "Ti": 0.11, "O": 0.08, "Sc": 0.06}}}, "changes": {"from": "anatase TiO₂, stress-free", "1000 over the mean static permittivity": {"r²SCAN+rVV10": -0.6, "PBEsol": -0.2, "LDA": 0.4, "methods_agree_on_the_sign": "too close to tell"}, "the permittivity between fields of ±1 MV/cm along the most polarisable axis": {"r²SCAN+rVV10": 0.5, "PBEsol": -1.4, "LDA": -2.4, "methods_agree_on_the_sign": "too close to tell"}, "the gap, in eV": {"r²SCAN+rVV10": -0.39, "PBEsol": -0.27, "LDA": -0.26, "HSE06": -0.41, "dielectric-dependent hybrid": -0.38, "methods_agree_on_the_sign": "yes"}}, "r²SCAN+rVV10_structure": {"cell_A": [[3.771, 3.771, 0.0], [3.771, -3.771, 0.0], [0.0, 0.0, -9.653]], "fractional_positions": {"Ti": "0.0000 0.5000 0.5000; 0.5000 0.0000 0.5000; 0.2491 0.2491 0.2535; 0.2491 0.7509 0.7465; 0.7509 0.2491 0.7465; 0.7509 0.7509 0.2535", "Sc": "0.0000 0.0000 0.0000", "V": "0.5000 0.5000 0.0000", "O": "0.0000 0.5000 0.2947; 0.0000 0.5000 0.7053; 0.0000 0.0000 0.7851; 0.5000 0.0000 0.2947; 0.2662 0.2662 0.0465; 0.2512 0.2512 0.4584; 0.5000 0.0000 0.7053; 0.0000 0.0000 0.2149; 0.2512 0.7488 0.5416; 0.2662 0.7338 0.9535; 0.5000 0.5000 0.7935; 0.7488 0.2512 0.5416; 0.7338 0.7338 0.0465; 0.7488 0.7488 0.4584; 0.7338 0.2662 0.9535; 0.5000 0.5000 0.2065"}}, "run_times": ["a search with the learned potential PET-MAD (24 atoms): 78 s on 16 vCPUs (AMD EPYC).", "PBEsol relaxation in VASP, 4 runs (24 atoms): 138 to 318 s each on 16 vCPUs (AMD EPYC, Intel Xeon).", "PBEsol forces on displaced atoms in VASP (24 atoms): 1,455 s on 16 vCPUs (AMD EPYC).", "r²SCAN+rVV10 relaxation in VASP (24 atoms): 1,356 s on 16 vCPUs (Intel Xeon).", "PBEsol permittivity and Born charges by perturbation theory in VASP, 2 runs (24 atoms): 771 to 861 s each on 16 vCPUs (AMD EPYC).", "r²SCAN+rVV10 forces on displaced atoms in VASP, 2 runs (24 atoms): 576 to 696 s each on 16 vCPUs (AMD EPYC, Intel Xeon).", "r²SCAN+rVV10 relaxation under constant forces in VASP (24 atoms): 851 s on 16 vCPUs (AMD EPYC).", "r²SCAN+rVV10 levels on a fine mesh in VASP (24 atoms): 646 s on 16 vCPUs (AMD EPYC).", "PBEsol relaxation under constant forces in VASP (24 atoms): 188 s on 16 vCPUs (AMD EPYC).", "PBEsol levels on a fine mesh in VASP, 2 runs (24 atoms): 295 to 299 s each on 16 vCPUs (AMD EPYC).", "LDA relaxation in VASP (24 atoms): 202 s on 16 vCPUs (AMD EPYC).", "LDA forces on displaced atoms in VASP (24 atoms): 555 s on 16 vCPUs (AMD EPYC).", "LDA permittivity and Born charges by perturbation theory in VASP (24 atoms): 737 s on 16 vCPUs (AMD EPYC).", "LDA relaxation under constant forces in VASP (24 atoms): 105 s on 16 vCPUs (Intel Xeon).", "LDA levels on a fine mesh in VASP (24 atoms): 360 s on 16 vCPUs (AMD EPYC).", "HSE06 single point in VASP (24 atoms): 670 s on 32 vCPUs (AMD EPYC).", "dielectric-dependent hybrid single point in VASP (24 atoms): 459 s on 32 vCPUs (Intel Xeon)."]}